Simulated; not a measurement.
{"formula": "AlN", "space_group": "P6_3mc", "property": "the optical frequencies, with the atoms that move in each", "method": {"name": "lattice dynamics at Γ, starting from the crystal as relaxed in BLYP", "program": "our DFT code", "run_in": "BLYP", "as_run": ["Our DFT code calculated the vibrations at Γ by perturbation theory in BLYP, for the relaxed crystal."], "in_general": "The harmonic frequencies at the zone centre of the primitive cell are calculated in the ground state's own method and magnetic order, for a metal or an insulator. They leave out the longitudinal shift, anharmonicity and the rest of the zone, so they can't show that a crystal is stable. Against 15 or more crystals' measurements, r²SCAN's and HSE06's highest frequency was typically 2 or 3% off, more if soft. Our DFT code gives the force constants, or VASP the forces on displaced atoms, from which our own scripts take them. The scripts impose the crystal's symmetry and the acoustic sum rule, and find the modes."}, "notes": ["Our DFT code calculated the vibrations at Γ by perturbation theory in BLYP, for the relaxed crystal."], "structure": {"cell": {"a": 3.142, "c": 5.053}, "sites": [["Al", "2b", "1/3", "2/3", 0], ["N", "2b", "1/3", "2/3", 0.3807]], "relaxed_in": "BLYP", "starting_structure": "a measured one from the Crystallography Open Database"}, "values": {"lowest_optical_vibration_at_Γ_in_cm⁻¹": 245, "highest_vibration_at_Γ_without_the_longitudinal_shift_in_cm⁻¹": 708}, "notes_on_the_results": {"notes": ["Optical vibrations at Γ in cm⁻¹, each with the element that has the largest share of its kinetic energy: 245 (×2, 72% Al), 537 (99% Al), 585 (66% N), 618 (×2, 72% N), 635 (×2, 66% N), 708 (99% N). In a polar crystal these are the transverse frequencies.", "Each element's frequency in cm⁻¹, if one of its atoms moved in every primitive cell, all in step, with the other atoms held, as a root mean square over sites and directions: Al 404 and N 554. That leaves out the forces between an atom and its own copies, the nearest 3.1 Å away, so an atom that moved alone could be far faster. The root mean square of all the frequencies at Γ, with the three acoustic ones as zero, is 485 cm⁻¹."]}, "run_times": {"this_calculation": ["Our DFT code, BLYP DFPT Γ-point phonons with their ground state (4 atoms, 320 k-points): 4 s on 4 vCPUs (Intel Xeon)."]}}